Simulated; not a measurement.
{"formula": "Ca2Pt2Ga3Ge", "space_group": "Cm", "property": "optical response and colour of a metal", "method": {"name": "r²SCAN", "program": "dft", "known_error": "In our tests on 21 metals, its reflectance near 633 nm missed the measured one by 4 percentage points in the median, but by 19 to 28 in copper, TiN and AuAl₂, and in an earlier test by 38 in VN."}, "notes": ["The spectrum is that of independent particles, without local fields or spin–orbit coupling. The free electrons' damping isn't calculated, but taken as 0.1 eV. The transitions between bands are smeared by 0.1 eV, and their lifetimes, which would smooth peaks and dips, are left out.", "A reflectance is a flat surface's at normal incidence, and the colour is that of its mirror reflection in daylight. They and ε are means over polarisations. The film is free-standing and has that mean ε, and the sunlight is AM1.5G. The sphere is far smaller than the wavelength, and a value for a range is a mean over photon energy.", "The lowest plasmon is taken as the first energy at which ε₁ rises through zero with an ε₂ under 2, or under 5 if that zero is sharp. The strongest peak of energy loss can lie far higher. Over 8 eV ε₁ often grazes zero, so the plasmon can be many eV wide, and another zero could have counted. Its energy hasn't been tested against measurement."], "values": {"unscreened_plasma_energy_of_free_electrons_eV": 4.73, "least_unscreened_plasma_energy_over_polarisations_eV": 4.03, "polarisation_of_plasmon_and_onset": "in the direction in which the crystal conducts best", "lowest_plasmon_eV": 13.98, "interband_onset_eV": null, "reflectance_percent": {"450 nm": 49, "550 nm": 49, "633 nm": 52, "650 nm": 54}, "permittivity_at_633_nm": {"ε1": -2.2, "ε2": 16}, "interband_ε2": {"0.5 eV": 45, "0.75 eV": 31, "1 eV": 30, "1.25 eV": 24, "1.5 eV": 19, "2 eV": 15, "3 eV": 11, "5 eV": 7.8}, "plasmonic_quality_−ε1/ε2_at_633_nm": 0.14, "colour_CIELAB": {"L*": 76, "a*": 2, "b*": 1, "C*": 2}, "sunlight_absorbed_by_an_opaque_piece_percent": 41, "daylight_through_a_10_nm_film_percent": 30, "width_of_hyperbolic_range_eV": 0.0, "absorption_of_a_small_sphere_in_water_um2_per_um3": {"400 to 700 nm": 19, "700 to 1350 nm": 6.1}, "mean_interband_ε2_from_800_to_2500_nm": 28}, "structure": {"cell": {"a": 10.324, "b": 4.287, "c": 6.817, "beta": 90.79}, "sites": [["Ca", "2a", 0, 0, 0], ["Ca", "2a", 0.1514, 0, 0.5007], ["Pt", "2a", 0.2833, 0, 0.997], ["Pt", "2a", 0.8674, 0, 0.508], ["Ga", "2a", 0.4339, 0, 0.3064], ["Ga", "2a", 0.7184, 0, 0.1988], ["Ga", "2a", 0.7122, 0, 0.8075], ["Ge", "2a", 0.4392, 0, 0.6973]], "relaxed_in": "r²SCAN", "starting_structure": "a calculated one from the Open Quantum Materials Database"}, "ground_state": {"method": "r²SCAN", "program": "dft", "energy_above_hull_meV_per_atom": 21, "magnetic_order": "none"}, "notes_on_the_results": {"notes": ["The free electrons' plasma energy is 4.73 eV (5.7 along b, 4.3 at 24° from a and 4.0 at 24° from c). The plasmon is given for light polarised in the direction in which the crystal conducts best. That polarisation's ε₁ first rises through zero at 2.11 eV, but with an ε₂ of 9.5 that is too damped to count as a plasmon. The lowest zero that is sharp, or has little loss, is the plasmon at 13.98 eV.", "For light polarised in the direction in which the crystal conducts best, the ε₂ of the transitions between bands is already over 1 at 0.3 eV, the lowest energy that is looked at, so no onset is given. A clear window, in which it stays under 1 just above the plasmon, is looked for only where the plasmon lies under 5 eV.", "At 633 nm, depending on the polarisation, the reflectance runs from 47 to 55%, a contrast of 8 points.", "The absorption of a small sphere of it in water has no strong, clear peak between 0.5 and 5 eV, but rises to 63 μm² per μm³ by 5 eV. The sphere's plasmon needs ε₁ near −3.5 and a small ε₂.", "From 2.11 eV to 3.58 eV, ε₁ is negative for one polarisation and positive for another, and that is the widest of several such stretches. But to count as hyperbolic it has to be larger in size than ε₂ in both, and no such range is 0.05 eV wide. Within that stretch it comes nearest at 2.32 eV, where ε is −4.2 + 16i at 11° from c and 1.8 + 11i along b."]}, "run_times": {"this_property": ["r²SCAN single point with independent-particle optics (8 atoms, 420 k-points, 65 empty bands, k·p interpolation between the k-points): 48 min on 4 vCPUs (AMD EPYC)."]}}